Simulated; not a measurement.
{"formula": "Tl3PbMn2Cl9", "space_group": "P-3m1", "property": "orbital make-up of the electronic states", "method": {"name": "r²SCAN+U+rVV10 (U = 1.7 eV on Mn), with Löwdin's projections of the states", "program": "our DFT code", "known_error": "In our tests on eleven compounds of Cr to Ni, VASP's U, which acts on other orbitals than our DFT code's, gave the d states 1 to 9 points more of the valence edge, in one made the lowest empty state another band's, and moved the d states' centre up by up to 0.4 eV and the anion's p down by up to 0.6 in the five where those were compared, while another choice of orbitals often changes a share by 10 to 60% of itself."}, "notes": ["Our DFT code projects the states on free atoms' orbitals, made orthogonal by Löwdin's method, and our own script averages over energy, so counts and shares are approximate.", "A shell's centre is the mean energy of the middle 80% of its filled states, over all its element's atoms, and its marks are the means around their 10% and 90% points. Its count includes its share of the bonds, so a formally empty shell has one too.", "Energies are from the valence-band top, and states are counted down to −12 eV, or −17 for Tl 6s, Tl 6p, Pb 6s, Pb 6p and Cl 3p. A shell may have gaps between its marks, so its centre is a mean and needn't be a level. Weight in a distant band can pull a mark far out, and the centre too.", "The U lowers the filled states of the shell that it acts on and raises the empty ones, so these figures depend on its size.", "The shares of the highest filled and the lowest empty state are means over any states that are degenerate with them. Those within 0.3 eV can differ, since a flatter band nearby can outweigh that state.", "The rest of the states lies in shells that aren't named, such as most elements' outer s, or in no orbital, as between the atoms. Most metals' empty p shells aren't projected on, so their neighbours' counts and shares take in part of that weight.", "These states are calculated without spin–orbit coupling, which would split Pb 6p and Tl 6p.", "The remaining notes are on the crystal's structure and ground state.", "In our tests on five chlorides and bromides, the gap in r²SCAN with a U was up to 1.5 eV too narrow.", "With spin–orbit coupling a gap in r²SCAN+U+rVV10 is usually too narrow, so it needn't be nearer the real one than the gap without.", "r²SCAN+U+rVV10 can choose the wrong magnetic order, or give one to a crystal that really has none."], "caution": "The crystal's structure or ground state is in some doubt; see the notes after the results.", "structure": {"cell": {"a": 7.183, "c": 9.444}, "sites": [["Tl", "1a", 0, 0, 0], ["Tl", "2d", "1/3", "2/3", 0.27], ["Pb", "1b", 0, 0, 0.5], ["Mn", "2d", "1/3", "2/3", 0.8411], ["Cl", "3e", 0.5, 0, 0], ["Cl", "6i", 0.1688, 0.8312, 0.6984]], "relaxed_in": "r²SCAN+U+rVV10 (U = 1.7 eV on Mn)", "starting_structure": "a calculated one from the Alexandria database"}, "values": {"filled_shells": {"Tl 6s": {"electrons_per_atom": 2.0, "centre_eV": -3.68, "lower_mark_eV": -4.8, "upper_mark_eV": -1.4}, "Tl 6p": {"electrons_per_atom": 0.6, "centre_eV": null, "lower_mark_eV": null, "upper_mark_eV": -1.6}, "Pb 6s": {"electrons_per_atom": 2.0, "centre_eV": -6.03, "lower_mark_eV": -8.4, "upper_mark_eV": -0.7}, "Pb 6p": {"electrons_per_atom": 1.3, "centre_eV": null, "lower_mark_eV": null, "upper_mark_eV": -1.4}, "Mn 3d": {"electrons_per_atom": 5.2, "centre_eV": -2.81, "lower_mark_eV": -4.3, "upper_mark_eV": -0.7}, "Cl 3p": {"electrons_per_atom": 5.6, "centre_eV": -2.25, "lower_mark_eV": -4.3, "upper_mark_eV": -1.1}}, "shares_within_0.3_eV_of_the_valence_band_top_percent": {"Cl 3p": 59, "Mn 3d": 25, "Pb 6s": 11, "Pb 6p": 1, "the rest": 3}, "shares_within_0.3_eV_of_the_conduction_band_bottom_percent": {"Tl 6p": 48, "Pb 6p": 20, "Mn 3d": 12, "Cl 3p": 6, "Tl 6s": 1, "the rest": 13}, "shares_of_the_highest_filled_state_percent": {"Cl 3p": 61, "Mn 3d": 22, "Pb 6s": 13, "Pb 6p": 1, "the rest": 2}, "shares_of_the_lowest_empty_state_percent": {"Tl 6p": 88, "Cl 3p": 1, "the rest": 10}}, "ground_state": {"method": "r²SCAN+U+rVV10", "program": "our DFT code", "energy_above_hull_meV_per_atom": 57, "magnetic_order": "antiferromagnetic"}, "notes_on_the_results": {"notes": ["Part of Tl 6p lies far down, among the s bands, which pull its lower mark down to −14.8 eV, and can pull its centre too, which comes out at −4.86 eV, so neither is given as a value.", "Part of Pb 6p lies far down, among the s bands, which pull its lower mark down to −14.5 eV, and can pull its centre too, which comes out at −5.48 eV, so neither is given as a value.", "The remaining notes are on the crystal's structure and ground state.", "In rougher runs, whose k-points may differ, another magnetic order lies only 2.5 meV per Mn above the one that is given, and has a gap in r²SCAN+U+rVV10 that is about 0.5 eV narrower."]}, "run_times": {"this_property": ["Our DFT code, r²SCAN+U+rVV10 single point with density of states (15 atoms, 48 k-points, 486-point k-mesh for the density of states, spin-polarised): 2.1 min on 16 vCPUs (Intel Xeon)."]}}